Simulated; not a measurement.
{"formula": "C15H14FNO2", "space_group": "C2", "property": "refractive index and optical absorption", "method": {"name": "r²SCAN+rVV10 by independent particles, moved to HSE06's gap, without excitons, local fields, phonons or spin–orbit coupling", "program": "dft", "known_error": "In our tests on three crystals of molecules or rare-gas atoms the refractive index was 6 to 9% too high, partly because their relaxed cells are denser than the measured ones."}, "notes": ["Local fields, which are strong in a molecule or a molecular ion, would lower the index most along its bonds, and can halve the birefringence, though they hardly changed a carbonate's.", "The onsets rest on HSE06's gap, which is too narrow in such crystals, and leave out excitons, which lower a real edge and so take back much of that error, or reverse it. In our two tests, that gap lay 0.3 and 0.4 eV above the measured edge of absorption.", "Coordinates of k are in the reciprocal axes of the conventional cell.", "The remaining notes are on the crystal's structure and ground state.", "In a crystal of molecules, the gap in r²SCAN+rVV10 was typically 35 to 45% narrower than by G₀W₀ in our tests."], "values": {"refractive_index_at_long_wavelengths": 1.78, "electronic_permittivity": 3.17, "refractive_index_at_589_nm": 1.84, "refractive_index_at_589_nm_by_polarisation": {"at 20° from a": 1.72, "along b": 1.82, "at 46° from c": 1.96}, "birefringence_at_long_wavelengths": 0.213, "birefringence_at_589_nm": 0.244, "abbe_number": 18, "onset_of_direct_absorption_at_1_per_μm_eV": 3.75, "onset_above_band_gap_eV": 0.21, "onset_of_direct_absorption_at_10_per_μm_eV": 3.79, "direct_absorption_at_589_nm_per_μm": 0, "efficiency_of_an_ideal_solar_cell_0.5_μm_thick_by_direct_absorption_percent": 0.4}, "structure": {"cell": {"a": 19.687, "b": 5.386, "c": 12.637, "beta": 116.29}, "sites": [["C", "4c", 0.017, 0, 0.2757], ["C", "4c", 0.04, 0.049, 0.3959], ["C", "4c", 0.0342, 0.1669, 0.8138], ["C", "4c", 0.0454, 0.7906, 0.2415], ["C", "4c", 0.0902, 0.8917, 0.4807], ["C", "4c", 0.1009, 0.6426, 0.3292], ["C", "4c", 0.1119, 0.2903, 0.0093], ["C", "4c", 0.1212, 0.6901, 0.4474], ["C", "4c", 0.1793, 0.4669, 0.7464], ["C", "4c", 0.1771, 0.6852, 0.8023], ["C", "4c", 0.1858, 0.1688, 0.0907], ["C", "4c", 0.1863, 0.9437, 0.146], ["C", "4c", 0.193, 0.3282, 0.3755], ["C", "4c", 0.2461, 0.3415, 0.7716], ["C", "4c", 0.2545, 0.2845, 0.1152], ["H", "4c", 0.0163, 0.8622, 0.919], ["H", "4c", 0.0178, 0.2116, 0.4204], ["H", "4c", 0.0486, 0.3407, 0.7836], ["H", "4c", 0.084, 0.3593, 0.0621], ["H", "4c", 0.1064, 0.9249, 0.5733], ["H", "4c", 0.1226, 0.4515, 0.9657], ["H", "4c", 0.1233, 0.775, 0.7814], ["H", "4c", 0.1335, 0.849, 0.1263], ["H", "4c", 0.1611, 0.5695, 0.5146], ["H", "4c", 0.1751, 0.2163, 0.4309], ["H", "4c", 0.2137, 0.2075, 0.3274], ["H", "4c", 0.2378, 0.4563, 0.431], ["H", "4c", 0.2451, 0.1687, 0.7271], ["H", "4c", 0.2549, 0.4557, 0.0703], ["O", "4c", 0.0226, 0.7305, 0.1281], ["O", "4c", 0.1306, 0.4597, 0.2885], ["N", "4c", 0.0613, 0.1147, 0.9239], ["F", "4c", 0.1136, 0.3713, 0.6635]], "relaxed_in": "r²SCAN+rVV10", "starting_structure": "a measured one from the Crystallography Open Database"}, "ground_state": {"method": "r²SCAN+rVV10", "program": "dft", "energy_above_hull_meV_per_atom": 245, "magnetic_order": "none"}, "notes_on_the_results": {"notes": ["Every transition is moved up by 0.83 eV, which makes the least direct gap 3.75 eV, as in HSE06. The band gap in HSE06 is 3.54 eV, and without phonons nothing is absorbed between the two.", "The transition across r²SCAN+rVV10's least direct gap, at a point near k = (1, 0.4, 0), is weak: its Kane energy 2|p|²/m is 0.16 eV, as a mean over polarisations. The first transition at that point whose mean Kane energy is 1 eV or more lies 0.99 eV higher. But absorption is strong just above that gap, so the transition across the least direct gap doesn't describe the edge.", "The polarisations' onsets lie close together: their spread, from where one reaches 1 per μm to where all do, is 0.02 eV.", "Up to 11 eV, the mean ε₂, smoothed by 0.1 eV, has 6 peaks, of which the lowest in energy and the most prominent are 1.5 at 3.9 eV, 4.3 at 4.8 eV, 3.3 at 5.6 eV and 5.5 at 6.2 eV.", "The remaining notes are on the crystal's structure and ground state.", "Its volume ends 8% smaller than in the measured structure from which it began. The calculation leaves out thermal and zero-point expansion."]}, "run_times": {"this_property": ["HSE06 single point with band energies (66 atoms, 24 k-points, bands at 4 k-points): 97 s on 32 vCPUs (Intel Xeon).", "r²SCAN+rVV10 single point with independent-particle optics (66 atoms, 36 k-points, 249 bands, k·p interpolation between the k-points): 53 s on 16 vCPUs (AMD EPYC).", "r²SCAN+rVV10 single point with independent-particle optics (66 atoms, 36 k-points, 1 k-point for the optics, 90 empty bands): 52 s on 16 vCPUs (AMD EPYC).", "Together these used 80 vCPU-minutes."]}}